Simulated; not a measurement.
{"formula": "BiScSe3", "space_group": "R3m", "property": "spin–orbit splittings at the band edges", "method": {"name": "r²SCAN with spin–orbit coupling", "program": "dft", "known_error": "In our tests on 11 semiconductors with no atom heavier than tellurium, r²SCAN's split-off energies were typically 5% under the measured ones (in Carrier and Wei, arXiv:cond-mat/0403409), while its gaps are usually too narrow, and its spin splittings have had only one test against measurement (Sakano et al., arXiv:1205.3005)."}, "notes": ["The bands, and so the gap, were made self-consistent with spin–orbit coupling, with no atom moved.", "Coordinates of k are in the reciprocal axes of the conventional cell.", "The remaining notes are on the crystal's structure and ground state.", "Without spin–orbit coupling, the gap in r²SCAN+rVV10 of a compound of Pb, Bi or Po can be far wider than the real one, as it is in PbTe and Bi₂Te₃.", "With spin–orbit coupling a gap in r²SCAN+rVV10 is usually too narrow, so it needn't be nearer the real one than the gap without."], "values": {"r²SCAN_gap_without_the_coupling_eV": 1.47, "r²SCAN_gap_with_the_coupling_eV": 0.54, "valence_top_at": "near k = (0.02, 0.02, 1.5)", "conduction_bottom_at": "near k = (0.02, 0.02, 1.5)", "valence_spin_splitting_meV": 85, "valence_spin_splitting_coefficient_α_eV_Å": 0.84, "conduction_spin_splitting_meV": 270, "conduction_spin_splitting_coefficient_α_eV_Å": 2.3}, "structure": {"cell": {"a": 3.987, "c": 28.801}, "sites": [["Sc", "3a", 0, 0, 0], ["Bi", "3a", 0, 0, 0.2025], ["Se", "3a", 0, 0, 0.3784], ["Se", "3a", 0, 0, 0.6088], ["Se", "3a", 0, 0, 0.8137]], "relaxed_in": "r²SCAN+rVV10", "starting_structure": "a guess, made by putting other elements into a structure that a learned potential had relaxed, and scaling its cell"}, "ground_state": {"method": "r²SCAN+rVV10", "program": "dft", "energy_above_hull_meV_per_atom": 42, "magnetic_order": "none"}, "notes_on_the_results": {"notes": ["Without the coupling, the valence edge at the zone-boundary point k = (0, 0, 1.5) has three levels within 676 meV. With it, the second pair of levels there lies 543 meV lower than the first, and the third 843 meV lower. The closest fit to one threefold level has a split-off energy of 370 meV. That doesn't count as a value, since levels so far apart may be unrelated, and fit by chance.", "Without the coupling, the conduction edge isn't a threefold level that lies clear of the other bands, so it gets no split-off energy.", "Spins at the valence edge: the band's two branches lie 85 meV apart. The edge lies 0.066 Å⁻¹ from the zone-boundary point k = (0, 0, 1.5), where time reversal makes them meet, and 38 meV higher than the band there. Near that point they part by 2αk, with a linear coefficient α of 0.84 eV Å across [0 0 1] and next to nothing along it. The spins circle round the point at right angles to k, in Rashba's pattern. Their component along any one axis makes up at most 50% of their squared length, with each direction of k weighted by its splitting squared. By the same measure, Rashba's pattern makes up 100%.", "Spins at the conduction edge: the band's two branches lie 273 meV apart. The edge lies 0.066 Å⁻¹ from the zone-boundary point k = (0, 0, 1.5), where time reversal makes them meet, and 79 meV lower than the band there. Near that point they part by 2αk, with a linear coefficient α of 2.34 eV Å across [0 0 1] and next to nothing along it. The spins circle round the point at right angles to k, in Rashba's pattern. Their component along any one axis makes up at most 50% of their squared length, with each direction of k weighted by its splitting squared. By the same measure, Rashba's pattern makes up 100%."]}, "run_times": {"this_property": ["r²SCAN single point, 2 runs (5 atoms): 7 s (100 k-points) and 12 s (392 k-points) on 4 vCPUs (AMD EPYC).", "r²SCAN single point with band energies, 2 runs (5 atoms, 100 k-points): 6 s (bands at 13 k-points) and 10 s (bands at 60 k-points) on 4 vCPUs (AMD EPYC).", "r²SCAN+SOC single point with band energies (5 atoms, 100 k-points, with a search for the band edges over many further k-points): 15 s on 16 vCPUs (AMD EPYC).", "Together these used 6.3 vCPU-minutes."]}}